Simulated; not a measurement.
{"film": "amorphous In–Y oxide (In:Y = 5:1)", "defect": "one added H", "series": "Added H atoms in amorphous In–Y oxide (In:Y = 5:1), from site to site", "method": "Plane-wave PAW DFT in our DFT code, at the one k-point (¼, ¼, ¼) and at the film's own fixed lattice. r²SCAN found the structures, with the middle of a smooth cutoff at 330 eV in the searches and then at 540 eV. HSE06, DD-PBE0 and HISS are single points at those structures, at 510 eV. DD-PBE0 has 1/ε∞ = 0.248 of exact exchange, by the film's calculated ε∞, and HISS is a double range-separated hybrid. An even number of electrons was relaxed without spin, and then tested for a lower magnetic state in r²SCAN, but in the hybrids only at saddles with a narrow gap. \"HSE06, relaxed\" is no single point, but has each structure converged again in HSE06. At each charge DFT relaxed starting structures about the site, and for a full shell that stayed there a learned potential proposed more. The lowest form at the site was taken, which needn't be the lowest in the cell. Where hops were searched, it then settled, step by step, into any lower minimum that it reaches with its electrons kept, either over less than 0.2 eV or, if that minimum is no hop away, by a way no higher than its lowest hop. Values are for the settled form unless they say otherwise. H was searched throughout one sphere, of radius 3.5 Å about an O, so its forms lie at different places. At +1 it's a hydroxyl. At −1 it was searched as H⁻ on metal, and separately as a hydroxyl beside two electrons that metals trap within 4.2 Å of the H, and a level takes the lower of those in each method unless it says otherwise. That second search mostly began by drawing two metals together as the O between them made way, or by making room for a lone pair on any Sn, Sb or Ge. It had no learned potential, hops or settling, so how fast its form arises is unknown, and charge 0 wasn't started from it. A hop moves an O or H by over 1.5 Å to another site, or changes what an H is bonded to. It keeps any trapped electrons at every minimum and saddle on its way, and in r²SCAN has a barrier back of at least 0.15 eV. Its barrier is r²SCAN's highest saddle over the start, with no zero-point energy or correction for images. Where it has several, those within 0.1 eV of that one were tested too, and some lower ones, as where its prefactor is large. Its rate adds the waiting time over any of them that lengthens the wait by a quarter or more in some method. An untested one may still be the slowest. A rate is along that one way, and counts no time in any minimum but the start. A hop's end may fall further. A single hop may be undone, so these aren't the activation energies of diffusion. Climbing-image nudged elastic bands (NEBs) ran towards the likeliest neighbouring minima. A saddle was sought at each hump, and any that converged was relaxed down both sides, until saddles, or NEBs with no hump, joined the two ends, or a few rounds had run. The lowest hops found are given, with each sort of end in turn. Rates are from harmonic transition-state theory with quantum modes and no thermal expansion, times Skodje and Truhlar's tunnelling factor for a parabolic barrier. A prefactor is one saddle's rate divided by exp(−barrier/kT), so it includes the zero-point energy, which the barrier leaves out. Every method's rate has r²SCAN's prefactor, in which any other mode within 15 cm⁻¹ of zero counts as 15. The modes are the whole cell's, at the lower cutoff. Structures and charges are r²SCAN's. A metal counts as bonded to O and to H within 2.65 and 2.45 Å for In and 2.95 and 2.7 Å for Y. A bond to O is broken or made if it passes that by 0.15 Å on both sides. Coordinates are in Å from the O, the vacant site, the H or the middle of two H.", "film's_making": "The film is modelled by 6 cubic and periodic cells of 150 atoms, with no surface and no hydrogen of their own. They're fully oxidised (In at +3, Y at +3), so no cation dopes them, and they have no carriers. A learned potential cooled each from a melt, at 30 K/ps from 1,900 to 700 K, at no pressure. Its cations began mixed at random, and cells so small can't show whether they would separate. 2 more of this film's cells were dropped for beginning to crystallise. r²SCAN relaxed the cells to zero pressure, though a cube keeps a shear stress, mostly of 1 to 2 GPa, and aged them: it put a vacancy (neutral, and +2) or a proton at each O, or a hydride beside each metal atom, relaxed, undid that and relaxed again, and kept forms that were over 0.04 eV lower with no O–O or metal–metal bond. A wider search can still find lower ones. A sputtered or ALD film isn't made so, and its structure may differ.", "known_errors": "A random sample of defects was repeated, across some tens of amorphous oxides of In or Sn with various other cations. At the same structures, 55 r²SCAN barriers differed in VASP by 0.04 eV (root mean square; 5% of their mean). Against the RPA at the same structures, 227 barriers differed by 14% of their mean in r²SCAN, 8% in HSE06, 7% in DD-PBE0 and 18% in HISS (root mean squares). On average r²SCAN's were 7% lower, and HISS's 7% higher. The following tests are of the same methods in amorphous In–Ga–Zn oxides, and not in this film. At 34 sites r²SCAN's search was repeated with twice the effort and another seed. Of their 50 lowest barriers, 37 stayed within 0.05 eV. The rest moved by a median of 24%, and three several-fold, mostly as the defect began in another form. At the full cutoff and with opposite finite differences, 12 hops' r²SCAN prefactors moved by 0.08 of a decade (root mean square; 20%), but the harmonic approximation itself wasn't tested. Converged again in cells eight times as large, in r²SCAN at the lower cutoff, 61 barriers moved by 0.10 eV (root mean square; 12% of their mean), and most where the defect rearranges the film widely. Nine more had saddles whose filled level lay over r²SCAN's conduction edge or within 0.3 eV of it, and at least four of those ionised. Even with their electrons kept at the defect, the nine fell by 25% on average (17% in HSE06 at those structures), and two by over 75%. ", "lab_check": "Nothing that this method gives for defects in this film has been checked against measurements. Against six measured amorphous oxides with Sn or Mg, HSE06's gaps were on average 31% too narrow, and HISS's and DD-PBE0's 12 and 15% off (root mean squares). What follows is of the same method in oxides of In, Ga and Zn alone. We found no measurement of single hops in a film, or of H⁻'s, so only H⁺'s long-range diffusion was tested. For H⁺ in crystalline In₂O₃, HSE06's diffusivity at 450 °C was 6 times the measured one, within our bar of 30 times, but its activation energy was 44% (0.21 eV) too high, which misses our bar of 25%. In amorphous InGaZnO₄, HSE06's diffusivity (a geometric mean of eight cells) was off from four measured ones by a factor of 12 (from the logarithms' root mean square), within the bar of 30, being about 12 times too low at 100 °C and 19 times too high at 400. Its activation energy was 54% (0.44 eV) over the slope through those four, which misses the bar of 25%, and the other methods' were 46 to 68% over. The search was widened after the first comparison, in which HSE06 had a factor of 14 and 61%. The four are from one study, by way of a later paper's figure, of films rich in H whose ratio we took to be 1:1:1, and don't lie on one line: deuterium's slope up to 200 °C is 0.89 eV, and H's from 300 °C is 1.29. In crystalline ZnO, where we set no bar as measured slopes disagree, HSE06's diffusivity at 300 °C was about 85 times two measured ones, which traps may lower. Models of films' anneals and transistors' drift that were built on like calculations have missed their tests against measurements.", "cell": {"atoms": "In50 Y10 O90", "side_Å": 12.6, "film's_density_g/cm³": 6.63}, "site": "cell 6, site 131, an O that was chosen at random, apart from its cell's others", "charges": [{"charge": "+1", "start": {"hydrogen_is": "a hydroxyl", "hydrogen": [{"nearest_O_Å": 0.973, "next_O_Å": 2.14, "between_those_O_Å": 3.05, "nearest_O's_metals": "In at 2.17 Å (6 O), In at 2.24 Å (6 O), In at 2.52 Å (6 O)", "Bader_charge_e": 0.56}]}, "search": "16 relaxations at neighbouring places, 20 NEBs and 22 saddles", "hops": [{"hop": "the proton moves to another O", "saddles_on_the_way": 1, "H_moves_Å": [1.38], "film's_change": {"furthest_move": "O by 1.25 Å", "move_over_0.5_Å": "2 O", "bonds_broken": "3 In–O and 1 Y–O", "bonds_made": "1 In–O and 1 Y–O"}, "saddle": {"its_unstable_mode_moves_most": "H", "hydrogen": [{"nearest_O_Å": 1.157, "next_O_Å": 1.31, "between_those_O_Å": 2.46, "nearest_O's_metals": "In at 2.18 Å (7 O), In at 2.26 Å (6 O), In at 2.52 Å (6 O), Y at 2.80 Å (7 O)", "Bader_charge_e": 0.61}], "atoms_within_3.5_Å_of_the_moving_H_xyz": "H 0.00 0.00 0.00; O 1.09 0.31 0.23; O -1.23 -0.45 -0.13; In 1.39 1.34 -1.76; Y -0.44 0.24 2.58; O 0.24 -1.81 1.98; O -1.34 1.92 1.43; O -0.79 1.47 -2.21; In -1.19 -2.48 0.35; In 1.90 -2.02 0.75; O 0.55 -2.83 -0.78; In -2.58 0.24 -1.56; In -1.17 2.92 -0.56; In 2.37 1.80 1.19; O 1.55 -0.42 -2.82; O 1.00 3.09 -0.66", "imaginary_wavenumber_cm⁻¹": 638}, "end": {"hydrogen_is": "a hydroxyl", "hydrogen": [{"nearest_O_Å": 0.98, "next_O_Å": 1.91, "between_those_O_Å": 2.85, "nearest_O's_metals": "In at 2.12 Å (5 O), In at 2.13 Å (5 O)", "Bader_charge_e": 0.6}]}, "end_over_the_start_eV": {"r²SCAN": 0.03, "HSE06": -0.1, "DD-PBE0": -0.1, "HISS": -0.25, "HSE06, relaxed": -0.09}, "barrier_eV": {"r²SCAN": 0.39, "HSE06": 0.31, "DD-PBE0": 0.31, "HISS": 0.23, "HSE06, relaxed": 0.3}, "barrier's_range_across_methods": {"eV": 0.16, "percent_of_their_mean": 51}, "zero-point_change_eV": -0.12, "rates": {"100 °C": {"prefactor_THz": 980.0, "log10_of_the_rate_per_second": {"r²SCAN": 9.8, "HSE06": 10.8, "DD-PBE0": 10.8, "HISS": 11.9, "HSE06, relaxed": 10.9}, "range_in_decades": 2.1, "H's_rate_over_D's": 4.1}, "250 °C": {"prefactor_THz": 330.0, "log10_of_the_rate_per_second": {"r²SCAN": 10.8, "HSE06": 11.5, "DD-PBE0": 11.5, "HISS": 12.3, "HSE06, relaxed": 11.6}, "range_in_decades": 1.5, "H's_rate_over_D's": 2.8}, "400 °C": {"prefactor_THz": 190.0, "log10_of_the_rate_per_second": {"r²SCAN": 11.4, "HSE06": 12.0, "DD-PBE0": 11.9, "HSE06, relaxed": 12.0}, "range_in_decades": 0.6, "H's_rate_over_D's": 2.3}}, "notes": ["No rate is given where the highest saddle counted, with its zero-point energy, is under 2kT, or where it would pass kT/h, as the theory then fails."]}, {"hop": "the proton moves to another O", "saddles_on_the_way": 1, "H_moves_Å": [1.05], "film's_change": {"furthest_move": "O by 0.94 Å", "move_over_0.5_Å": "4 O and 2 In", "bonds_broken": "4 In–O and 1 Y–O", "bonds_made": "1 In–O and 1 Y–O"}, "saddle": {"its_unstable_mode_moves_most": "H", "hydrogen": [{"nearest_O_Å": 1.22, "next_O_Å": 1.23, "between_those_O_Å": 2.42, "nearest_O's_metals": "In at 2.10 Å (5 O), In at 2.44 Å (6 O), In at 2.51 Å (6 O), Y at 2.62 Å (6 O)", "Bader_charge_e": 0.61}], "atoms_within_3.5_Å_of_the_moving_H_xyz": "H 0.00 0.00 0.00; O 0.97 -0.24 0.70; O -0.73 0.37 -0.92; In 1.42 0.84 -1.53; In -1.27 2.32 -0.20; O -1.54 1.33 1.80; O 0.89 2.57 -0.51; Y -0.50 -0.33 2.86; In -2.79 -0.38 -1.06; In 2.28 1.14 1.61; O -2.63 -1.19 0.90; O 1.37 -0.91 -2.62; In 1.66 -2.56 0.94; O -0.03 -2.40 2.18; O 0.15 -3.19 -0.58; In -1.53 -3.03 0.68", "imaginary_wavenumber_cm⁻¹": 920}, "end": {"hydrogen_is": "a hydroxyl", "hydrogen": [{"nearest_O_Å": 0.988, "next_O_Å": 1.79, "between_those_O_Å": 2.64, "nearest_O's_metals": "In at 2.21 Å (6 O), In at 2.22 Å (5 O), In at 2.38 Å (6 O)", "Bader_charge_e": 0.6}]}, "end_over_the_start_eV": {"r²SCAN": 0.6, "HSE06": 0.45, "DD-PBE0": 0.46, "HISS": 0.31, "HSE06, relaxed": 0.45}, "barrier_eV": {"r²SCAN": 0.8, "HSE06": 0.69, "DD-PBE0": 0.69, "HISS": 0.6, "HSE06, relaxed": 0.7}, "barrier's_range_across_methods": {"eV": 0.2, "percent_of_their_mean": 29}, "zero-point_change_eV": -0.08, "rates": {"100 °C": {"prefactor_THz": 150.0, "log10_of_the_rate_per_second": {"r²SCAN": 3.4, "HSE06": 4.9, "DD-PBE0": 4.8, "HISS": 6.1, "HSE06, relaxed": 4.7}, "range_in_decades": 2.8, "H's_rate_over_D's": 4.8}, "250 °C": {"prefactor_THz": 51.0, "log10_of_the_rate_per_second": {"r²SCAN": 6.0, "HSE06": 7.1, "DD-PBE0": 7.0, "HISS": 8.0, "HSE06, relaxed": 6.9}, "range_in_decades": 2.0, "H's_rate_over_D's": 3.1}, "400 °C": {"prefactor_THz": 29.0, "log10_of_the_rate_per_second": {"r²SCAN": 7.5, "HSE06": 8.3, "DD-PBE0": 8.3, "HISS": 9.0, "HSE06, relaxed": 8.2}, "range_in_decades": 1.5, "H's_rate_over_D's": 2.4}}}, {"hop": "the proton moves to another O", "saddles_on_the_way": 1, "H_moves_Å": [3.28], "film's_change": {"furthest_move": "Y by 0.57 Å", "move_over_0.5_Å": "1 Y", "bonds_broken": "1 In–O and 2 Y–O", "bonds_made": "3 In–O and 1 Y–O"}, "saddle": {"its_unstable_mode_moves_most": "H", "hydrogen": [{"nearest_O_Å": 1.179, "next_O_Å": 1.25, "between_those_O_Å": 2.41, "nearest_O's_metals": "In at 2.10 Å (5 O), In at 2.16 Å (5 O), Y at 2.31 Å (7 O)", "Bader_charge_e": 0.59}], "atoms_within_3.5_Å_of_the_moving_H_xyz": "H 0.00 0.00 0.00; O -0.04 0.15 1.17; O -0.27 0.02 -1.22; In 0.81 1.81 -1.15; Y -2.28 -0.07 0.66; In 0.09 -2.24 -1.30; O -1.66 -2.10 -0.11; O 1.42 -2.32 0.48; In 0.92 -1.38 2.25; O -0.46 2.86 0.21; O 2.78 0.87 -0.41; In 0.10 2.08 2.13; O -1.97 1.71 2.14; O -3.02 1.56 -0.64", "imaginary_wavenumber_cm⁻¹": 745}, "end": {"hydrogen_is": "a hydroxyl", "hydrogen": [{"nearest_O_Å": 0.978, "next_O_Å": 2.02, "between_those_O_Å": 2.94, "nearest_O's_metals": "In at 2.20 Å (6 O), In at 2.23 Å (6 O), Y at 2.37 Å (6 O)", "Bader_charge_e": 0.59}]}, "end_over_the_start_eV": {"r²SCAN": 0.32, "HSE06": 0.34, "DD-PBE0": 0.34, "HISS": 0.35, "HSE06, relaxed": 0.35}, "barrier_eV": {"r²SCAN": 0.81, "HSE06": 0.83, "DD-PBE0": 0.84, "HISS": 0.9, "HSE06, relaxed": 0.82}, "barrier's_range_across_methods": {"eV": 0.09, "percent_of_their_mean": 11}, "zero-point_change_eV": -0.12, "rates": {"100 °C": {"prefactor_THz": 860.0, "log10_of_the_rate_per_second": {"r²SCAN": 4.0, "HSE06": 3.7, "DD-PBE0": 3.6, "HISS": 2.8, "HSE06, relaxed": 3.9}, "range_in_decades": 1.2, "H's_rate_over_D's": 4.2}, "250 °C": {"prefactor_THz": 270.0, "log10_of_the_rate_per_second": {"r²SCAN": 6.6, "HSE06": 6.4, "DD-PBE0": 6.3, "HISS": 5.8, "HSE06, relaxed": 6.6}, "range_in_decades": 0.9, "H's_rate_over_D's": 2.8}, "400 °C": {"prefactor_THz": 150.0, "log10_of_the_rate_per_second": {"r²SCAN": 8.1, "HSE06": 7.9, "DD-PBE0": 7.9, "HISS": 7.4, "HSE06, relaxed": 8.0}, "range_in_decades": 0.7, "H's_rate_over_D's": 2.3}}}]}, {"charge": "−1", "start": {"hydrogen_is": "H on metal", "hydrogen": [{"nearest_O_Å": 2.412, "its_metals": "In at 1.91 Å (5 O), In at 1.98 Å (5 O)", "Bader_charge_e": -0.47}]}, "search": "22 relaxations at neighbouring places, 13 NEBs and 20 saddles", "ionising": "It can give electrons to the conduction band, as it becomes a hydroxyl. In r²SCAN the lowest such way found has its top 0.84 eV over the start. That is only an upper bound, and has no rate, since the band lies well over its true edge at this k-point.", "hops": [{"hop": "H moves among the metals", "saddles_on_the_way": 1, "H_moves_Å": [3.28], "film's_change": {"furthest_move": "O by 1.45 Å", "move_over_0.5_Å": "4 O and 2 In", "bonds_broken": "4 In–O and 1 Y–O", "bonds_made": "6 In–O"}, "saddle": {"its_unstable_mode_moves_most": "H", "hydrogen": [{"nearest_O_Å": 2.172, "its_metals": "In at 1.71 Å (4 O), Y at 2.23 Å (7 O)", "Bader_charge_e": -0.39}], "atoms_within_3.5_Å_of_the_moving_H_xyz": "H 0.00 0.00 0.00; In -0.65 -1.42 -0.71; O 0.09 2.16 0.18; Y 0.15 0.89 2.04; O 1.36 -0.98 1.81; O -1.26 0.22 -2.22; O -1.51 -0.97 1.96; O 0.93 -1.88 -1.93; O 2.92 0.93 -0.65; Y -1.50 2.39 -1.42; O -3.04 0.95 -0.53; O -1.05 -3.09 0.46; In 0.01 -2.39 2.44; In 1.73 2.74 -1.13; In 0.39 -0.18 -3.41", "imaginary_wavenumber_cm⁻¹": 117}, "end": {"hydrogen_is": "H on metal", "hydrogen": [{"nearest_O_Å": 2.435, "its_metals": "In at 1.83 Å (5 O), In at 2.00 Å (5 O), Y at 2.35 Å (6 O)", "Bader_charge_e": -0.49}]}, "end_over_the_start_eV": {"r²SCAN": 0.35, "HSE06": 0.34, "DD-PBE0": 0.34, "HISS": 0.34, "HSE06, relaxed": 0.34}, "barrier_eV": {"r²SCAN": 0.81, "HSE06": 0.79, "DD-PBE0": 0.79, "HISS": 0.73, "HSE06, relaxed": 0.81}, "barrier's_range_across_methods": {"eV": 0.08, "percent_of_their_mean": 10}, "zero-point_change_eV": 0.0, "rates": {"100 °C": {"prefactor_THz": 17.0, "log10_of_the_rate_per_second": {"r²SCAN": 2.4, "HSE06": 2.6, "DD-PBE0": 2.5, "HISS": 3.3, "HSE06, relaxed": 2.3}, "range_in_decades": 1.1, "H's_rate_over_D's": 1.0}, "250 °C": {"prefactor_THz": 20.0, "log10_of_the_rate_per_second": {"r²SCAN": 5.6, "HSE06": 5.7, "DD-PBE0": 5.7, "HISS": 6.3, "HSE06, relaxed": 5.5}, "range_in_decades": 0.8, "H's_rate_over_D's": 1.0}, "400 °C": {"prefactor_THz": 22.0, "log10_of_the_rate_per_second": {"r²SCAN": 7.3, "HSE06": 7.4, "DD-PBE0": 7.4, "HISS": 7.9, "HSE06, relaxed": 7.3}, "range_in_decades": 0.6, "H's_rate_over_D's": 1.0}}}]}], "note_on_the_runs": "A run of rough relaxations has up to four, with the time of all and the steps of the longest.", "run_times": ["rough r²SCAN relaxations of a search, in our DFT code, 10 runs (151 atoms): 287 to 1,086 s each on 4 vCPUs (AMD EPYC, AMD EPYC 9755, Intel Xeon).", "rough r²SCAN bands, with their saddles and descents, in our DFT code, 33 runs (151 atoms): 324 to 2,633 s each on 4 vCPUs (AMD EPYC, AMD EPYC 9755, Intel Xeon).", "r²SCAN saddle search and single point, in our DFT code, 5 runs (151 atoms): 277 to 787 s each on 8 vCPUs (AMD EPYC, Intel Xeon).", "single points in HSE06, DD-PBE0, HISS, with the search for lower states, in our DFT code, 8 runs (151 atoms): 39 to 51 s each on one H100.", "HSE06 saddle search and single point, in our DFT code, 4 runs (151 atoms): 27 to 61 s each on one H100.", "r²SCAN relaxation and single point, in our DFT code, 4 runs (151 atoms): 286 to 696 s each on 8 vCPUs (Intel Xeon).", "HSE06 relaxation and single point, in our DFT code, 4 runs (151 atoms): 24 to 28 s each on one H100.", "the whole cell's rough r²SCAN force constants, by finite differences, in our DFT code, 6 runs (151 atoms): 142 to 182 s each on one H100."]}